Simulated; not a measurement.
{"formula": "Sc4Zr2C3S3", "space_group": "C2/c", "property": "relaxed structure and formation energy", "method": {"name": "r²SCAN", "program": "dft", "known_error": "On compounds other than oxides and halides in our tests, it missed measured formation enthalpies by 0.06 eV per atom and volumes by 1.6% on average. Its competing phases and elements may have used any of our builds. Put on one zero, their energies agreed within 0.13 meV per atom in nine of ten, but about one magnetic run in fifty ended in another state."}, "notes": ["A learned potential took the relaxation's first steps, and DFT finished it. No distortion of lower symmetry was looked for, except any that an order of spins or orbitals brings, so the crystal may be unstable against one.", "The hull is built from a list of measured and predicted phases of these elements, in the same method. Most of those were relaxed by a learned potential and then loosely by DFT, which in a few left the potential's cell as it was.", "In our tests the cohesive energies of 22 transition metals missed by 0.4 eV per atom on average, and a compound carries its elements' errors in proportion.", "The states at the Fermi level are averaged over about 0.1 eV.", "A label such as Sc1 counts that element's sites, in the structure's order.", "Our list of phases has no other structure of this formula, so none was compared."], "structure": {"cell": {"a": 10.31, "b": 5.955, "c": 12.499, "beta": 106.03}, "sites": [["Sc", "8f", 0.118, 0.08, 0.1036], ["Sc", "8f", 0.214, 0.0858, 0.3964], ["Zr", "8f", 0.052, 0.415, 0.9002], ["C", "4c", 0.25, 0.25, 0], ["C", "8f", 0.0807, 0.2576, 0.5], ["S", "4e", 0, 0.9194, 0.25], ["S", "8f", 0.1679, 0.4158, 0.25]], "relaxed_in": "r²SCAN", "before_relaxation": {"source": "a calculated one from the Open Quantum Materials Database", "space_group": "C2/c", "cell": {"a": 10.317, "b": 5.955, "c": 12.544, "beta": 105.97}, "sites": [["Sc", "8f", 0.1179, 0.0807, 0.1034], ["Sc", "8f", 0.2142, 0.0856, 0.3965], ["Zr", "8f", 0.0516, 0.4151, 0.8997], ["C", "4c", 0.25, 0.25, 0], ["C", "8f", 0.0812, 0.2564, 0.5], ["S", "4e", 0, 0.9206, 0.25], ["S", "8f", 0.1684, 0.4156, 0.25]]}}, "values": {"formation_energy_eV_per_atom": -1.555, "energy_above_hull_meV_per_atom": 26, "cohesive_energy_eV_per_atom": 6.49, "band_gap_eV": 0.0, "states_at_fermi_level_per_eV_per_atom": 0.29, "unenhanced_sommerfeld_coefficient_mJ_per_K2_per_mol_of_atoms": 0.68, "density_g_per_cm3": 4.45, "volume_Å3_per_atom": 15.37, "magnetic_order": "none", "dimensions_of_bonding": 3, "is_polar": false, "nearest_neighbours_Å": {"Zr–C": 2.29, "Sc–C": 2.35, "Sc–S": 2.64}, "neighbours": {"Sc1 and Sc2": "3 C at 2.35 to 2.37 Å, 3 S at 2.64 to 2.66 Å, 4 Zr at 3.15 to 3.47 Å and 6 Sc at 3.17 to 3.52 Å [ScC₃S₃ octahedron, angles 80 to 96°]", "Zr": "3 C (2 at 2.29 and 1 at 2.30 Å), 3 S (2 at 2.69 and 1 at 2.71 Å), 2 Zr at 3.14 and 3.61 Å and 8 Sc (2 at 3.15, 4 at 3.42 and 2 at 3.47 Å) [ZrC₃S₃ octahedron, angles 80 to 96°]", "C1": "2 Zr at 2.30 Å and 4 Sc (2 at 2.35 and 2 at 2.36 Å)", "C2": "2 Zr at 2.29 Å and 4 Sc (2 at 2.35, 1 at 2.36 and 1 at 2.37 Å)", "S1 and S2": "4 Sc at 2.64 to 2.66 Å and 2 Zr at 2.69 to 2.71 Å"}, "lowest_mixture_of_other_formulas": [{"formula": "Sc3CS2", "space_group": "C2/m", "share_of_atoms": 0.667, "formation_energy_eV_per_atom": -1.777, "structure_is_by_analogy": true}, {"formula": "ZrC", "space_group": "Fm-3m", "share_of_atoms": 0.167, "formation_energy_eV_per_atom": -1.003, "structure_is_from": "the Materials Project"}, {"formula": "Zr3C2S", "space_group": "P6_3/mmc", "share_of_atoms": 0.167, "formation_energy_eV_per_atom": -1.376, "structure_is_from": "OQMD"}], "energy_above_that_mixture_meV_per_atom": 26}, "notes_on_the_results": {"notes": ["Through its 3 C and 3 S, each Sc shares a face with 1 Sc, edges with 5 Sc and 4 Zr, and corners with 5 Sc (Sc–C/S–Sc 136 to 180°) and 4 Zr. Through its 3 C and 3 S, Zr shares a face with 1 Zr, edges with 8 Sc and 1 Zr, and corners with 8 Sc and 1 Zr (Zr–C–Zr 180°).", "The formation energy is relative to hcp Sc (ferromagnetic in r²SCAN, unlike the real metal; the moments lower that metal by about 40 meV per Sc atom), ω-Zr (lower in r²SCAN than its usual form), graphite and orthorhombic S₈.", "No lower state came from starting with parallel or opposed spins."]}, "run_times": {"relaxation_and_ground_state": ["The learned potential PET-MAD, first guess at the structure, which DFT may not use (24 atoms): 12 s on 4 vCPUs (AMD EPYC).", "r²SCAN single point, 12 runs: from 7 s (24 atoms, 30 k-points, spin-polarised) to 81 s (48 atoms, 50 k-points, spin-polarised, light settings) on 16 vCPUs, summing to 5.7 min.", "r²SCAN relaxation (24 atoms, 120 k-points, 6 steps): 24 s on 16 vCPUs (Intel Xeon).", "r²SCAN single point with band energies (24 atoms, 144 k-points, bands at 202 k-points): 63 s on 16 vCPUs (Intel Xeon).", "Together these used 1.9 vCPU-hours."]}}